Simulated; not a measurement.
{"material": "ZrNi₃ on Si(001)", "family": "metallic compounds on silicon and germanium", "design": {"semiconductor": "Si", "face": "(001)", "contact": "ZrNi3"}, "name": "ZrNi₃ on Si(001)", "semiconductor": "Si", "semiconductor_face": "(001)", "contact": "ZrNi3", "contact_structure": "relaxed from COD 1523228", "contact_space_group": "P6_3/mmc", "spin": "none, so any magnetic order is left out", "terminating_element": null, "segregated_element": null, "method": "Periodic cells of alternating semiconductor and contact, each with two interfaces and its own orientation of the contact, which takes the strain. The learned potential PET-MAD chose each cell's endings and arrangement. Our DFT code then relaxed all but the semiconductor's middle in r²SCAN (PAW, 480 eV). A barrier joins r²SCAN's Fermi level to the bulk's HSE06 band edges through the electrostatic potential in that middle, with spin–orbit coupling in the valence edge. It and the interface energy are means of the cell's two interfaces. The interface energy is against the bulk semiconductor and the strained contact, whose strain energy is the learned potential's, at the chemical potentials given, and against the pure element for any added atoms. A relaxation has settled once its forces are under 0.12 eV/Å and the next step promises under 0.03 eV, or once they are under 0.35 eV/Å and two steps have gained under 0.03 eV.", "check_against_measurements": {"summary": "This method failed its comparison with measurements on such contacts. Against published barriers of 12 compound contacts on Si and Ge, half of them sputtered nitrides and most with one reading, it was 0.30 eV off (root mean square). The difference between two contacts was 0.36 eV off, which is worse than the 0.26 eV of predicting none, and had the right sign in only 7 of 18 pairs that differ by 0.2 eV or more. Three of the nitrides, including the worst miss, had an amorphous layer at the interface, which the calculation lacks, but it fails without them too. SiGe and interface energies are unchecked. So these values are this method's, and aren't known to be a real contact's.", "properties": {}}, "notes": ["every interface is clean and at 0 K; the search lets the outer 3 to 4 Å of each crystal mix, which for a reactive metal can take up most or all of the contact, as that may be only 11 Å thick", "the search is short and can miss the lowest arrangement, and the barriers have no image lowering or band bending", "the k-mesh is shifted to leave out the zone's centre, so states at a band's very edge aren't sampled; a negative barrier means that the Fermi level lies in the band, and its size is rough", "VASP supplied the band edges' small steps from the k-mesh to the true extrema, and the spin–orbit shift"], "caution": "Some of these results are doubtful; see the notes after them.", "electron_barrier_eV": 0.42, "hole_barrier_eV": 0.7, "hse06_band_gap_eV": 1.12, "interface_energy_J_per_m2": 0.11, "values_are": "means over the cells", "cells_without_a_result": 0, "barrier_standard_error_eV": 0.07, "barrier_standard_error_is": "from the 0.14 eV by which such a contact's cells usually scatter", "chemical_potentials_against_the_elements_eV": {"Si": 0.0, "Zr": -0.89, "Ni": -0.3}, "cells": [{"contact_face": "(11-20)", "contact_strains_percent": [0.8, -5.7], "area_angstrom2": 74.0, "formula": "Ni55Si86Zr18", "electron_barrier_eV": 0.49, "hole_barrier_eV": 0.63, "interface_energy_J_per_m2": -0.29, "depth_of_the_deepest_atom_whose_bonding_differs_from_the_bulks_angstrom": 5.5, "k_mesh": [4, 4, 1], "largest_force_eV_per_angstrom": 0.084, "relaxation_settled": true, "thickest_mixed_layer_angstrom": 4.6, "contact_atoms": 73, "contact_atoms_over_3.6_angstrom_from_the_semiconductors": 24, "structure_from_the_learned_potential": {"lattice_angstrom": [[3.846, 7.693, 0.0], [-7.693, 3.846, 0.0], [-2.373, 0.708, 34.349]], "species": ["Ni", "Ni", "Ni", "Ni", "Ni", "Ni", "Ni", "Ni", "Ni", "Ni", "Ni", "Zr", "Zr", "Zr", "Zr", "Ni", "Si", "Si", "Si", "Si", "Ni", "Si", "Si", "Si", "Ni", "Ni", "Ni", "Ni", "Zr", "Ni", "Si", "Ni", "Si", "Si", "Si", "Si", "Si", "Si", "Si", "Si", "Si", "Si", "Si", "Si", "Si", "Si", "Si", "Si", "Si", "Si", "Si", "Si", "Si", "Si", "Si", "Si", "Si", "Si", "Si", "Si", "Si", "Si", "Si", "Si", "Si", "Si", "Si", "Si", "Si", "Si", "Si", "Si", "Si", "Si", "Si", "Si", "Si", "Si", "Si", "Si", "Si", "Si", "Si", "Si", "Si", "Si", "Si", "Si", "Si", "Si", "Si", "Si", "Si", "Si", "Si", "Si", "Si", "Si", "Si", "Si", "Ni", "Si", "Si", "Si", "Zr", "Si", "Ni", "Ni", "Si", "Ni", "Ni", "Ni", "Si", "Ni", "Si", "Ni", "Ni", "Si", "Si", "Zr", "Zr", "Zr", "Ni", "Ni", "Ni", "Zr", "Si", "Ni", "Ni", "Ni", "Ni", "Ni", "Ni", "Ni", "Ni", "Ni", "Ni", "Ni", "Ni", "Zr", "Zr", "Zr", "Zr", "Ni", "Ni", "Ni", "Ni", "Ni", "Ni", "Ni", "Ni", "Ni", "Ni", "Ni", "Ni", "Zr", "Zr", "Zr", "Zr"], "cartesian_positions_angstrom": [[1.813, 8.196, -15.436], [-2.205, 3.018, -15.428], [-0.301, 6.882, -15.319], [-0.026, 4.323, -15.313], [-4.2, 8.771, -15.096], [-3.878, 6.293, -15.045], [-6.082, 4.968, -15.053], [-1.961, 10.119, -14.986], [3.67, 7.191, -14.129], [-4.047, 4.053, -13.96], [-2.129, 7.776, -13.834], [-0.489, 1.989, -13.82], [0.073, 9.217, -13.77], [-1.755, 5.173, -13.749], [1.413, 6.035, -13.666], [1.705, 3.466, -13.603], [-3.65, 9.121, -12.919], [-6.0, 3.845, -12.956], [-4.373, 6.021, -12.827], [1.772, 8.077, -11.937], [-0.37, 7.38, -11.825], [0.227, 3.901, -11.822], [-3.385, 3.774, -11.727], [-2.558, 7.246, -11.604], [-3.918, 11.058, -11.66], [-6.325, 5.742, -11.462], [-1.556, 2.44, -11.221], [-1.584, 5.087, -11.069], [-5.003, 8.124, -10.791], [-5.376, 3.442, -10.738], [-0.081, 9.32, -10.53], [-3.897, 5.692, -10.482], [0.354, 5.852, -10.374], [-0.065, 1.103, -9.89], [-3.762, 10.252, -9.635], [-5.61, 5.694, -9.034], [-2.146, 5.697, -8.956], [-2.087, 1.934, -8.908], [-1.744, 9.671, -8.749], [1.865, 5.803, -8.609], [-1.907, 7.626, -7.567], [-1.956, 3.846, -7.516], [-5.781, 7.59, -7.521], [-5.658, 3.907, -7.437], [1.874, 7.786, -7.417], [-0.054, 7.69, -6.101], [-3.793, 3.857, -6.068], [-3.832, 7.686, -6.162], [-7.661, 3.864, -6.135], [-0.02, 3.827, -6.155], [0.0, 9.616, -4.76], [-3.846, 5.77, -4.76], [-3.846, 9.616, -4.76], [0.0, 1.923, -4.76], [0.0, 5.77, -4.76], [1.923, 5.77, -3.4], [-1.923, 1.923, -3.4], [-1.923, 5.77, -3.4], [-1.923, 9.616, -3.4], [-5.77, 5.77, -3.4], [1.923, 7.693, -2.04], [-1.923, 3.846, -2.04], [-1.923, 7.693, -2.04], [-5.77, 3.846, -2.04], [-5.77, 7.693, -2.04], [-3.846, 7.693, -0.68], [-7.693, 3.846, -0.68], [0.0, 3.846, -0.68], [0.0, 7.693, -0.68], [-3.846, 3.846, -0.68], [-3.846, 9.616, 0.68], [0.0, 1.923, 0.68], [0.0, 5.77, 0.68], [0.0, 9.616, 0.68], [-3.846, 5.77, 0.68], [-1.923, 5.77, 2.04], [-1.923, 9.616, 2.04], [-5.77, 5.77, 2.04], [1.923, 5.77, 2.04], [-1.923, 1.923, 2.04], [-1.923, 7.693, 3.4], [-5.77, 3.846, 3.4], [-5.77, 7.693, 3.4], [1.923, 7.693, 3.4], [-1.923, 3.846, 3.4], [0.0, 3.846, 4.76], [0.0, 7.693, 4.76], [-3.846, 3.846, 4.76], [-3.846, 7.693, 4.76], [-3.846, 11.539, 4.76], [0.021, 5.724, 6.09], [0.025, 9.613, 6.128], [-3.857, 5.796, 6.032], [-3.856, 9.572, 6.19], [0.014, 1.964, 6.205], [-2.05, 5.526, 7.43], [-1.876, 9.675, 7.518], [-5.616, 6.322, 7.497], [2.015, 5.079, 7.63], [-1.983, 1.772, 7.625], [-0.006, 5.889, 8.302], [-6.587, 4.241, 8.57], [-1.65, 7.554, 8.594], [-3.186, 4.176, 8.998], [-0.096, 3.204, 9.087], [0.709, 7.705, 9.378], [-0.937, 0.514, 9.344], [-5.211, 2.891, 9.697], [-4.702, 7.723, 9.754], [-5.026, 5.51, 9.672], [-2.686, 2.177, 9.799], [1.909, 5.808, 9.858], [-3.676, 10.392, 10.381], [-2.559, 8.332, 10.455], [-2.98, 6.17, 10.8], [-1.77, 4.189, 10.82], [1.128, 3.692, 11.229], [-0.476, 8.971, 11.244], [-4.158, 3.938, 11.464], [-0.36, 6.14, 11.48], [-6.781, 4.962, 11.967], [1.906, 7.861, 11.998], [-2.264, 10.039, 12.214], [-4.573, 6.067, 12.311], [-2.67, 2.595, 12.419], [-4.594, 8.703, 12.451], [-0.609, 3.639, 12.763], [-2.389, 7.467, 12.881], [-2.463, 5.019, 13.099], [-0.365, 8.74, 13.515], [-4.703, 3.803, 13.656], [1.401, 3.195, 13.789], [1.12, 5.726, 13.76], [3.439, 7.003, 13.851], [-0.736, 1.713, 13.872], [-0.429, 4.082, 15.046], [1.502, 7.866, 14.976], [-6.535, 4.744, 15.014], [-4.739, 8.629, 15.079], [-4.171, 6.07, 14.981], [-2.342, 9.679, 14.969], [-2.736, 2.861, 15.045], [-0.93, 6.615, 14.989], [1.441, 3.132, 16.259], [3.385, 6.971, 16.253], [-0.742, 1.817, 16.271], [1.112, 5.673, 16.284], [-4.614, 3.758, 16.431], [-2.664, 7.571, 16.614], [-2.426, 5.062, 16.605], [-0.499, 8.872, 16.459], [-4.262, 5.982, 17.807], [-2.358, 9.832, 17.748], [-2.762, 2.802, 17.753], [-0.821, 6.654, 17.82], [-0.43, 4.036, 17.797], [1.507, 7.907, 17.663], [-6.582, 4.732, 17.711], [-4.676, 8.596, 17.775]]}, "structure_relaxed_in_r2scan": {"lattice_angstrom": [[3.846, 7.693, 0.0], [-7.693, 3.846, 0.0], [-2.379, 0.706, 34.354]], "species": ["Ni", "Ni", "Ni", "Ni", "Ni", "Ni", "Ni", "Ni", "Ni", "Ni", "Ni", "Zr", "Zr", "Zr", "Zr", "Ni", "Si", "Si", "Si", "Si", "Ni", "Si", "Si", "Si", "Ni", "Ni", "Ni", "Ni", "Zr", "Ni", "Si", "Ni", "Si", "Si", "Si", "Si", "Si", "Si", "Si", "Si", "Si", "Si", "Si", "Si", "Si", "Si", "Si", "Si", "Si", "Si", "Si", "Si", "Si", "Si", "Si", "Si", "Si", "Si", "Si", "Si", "Si", "Si", "Si", "Si", "Si", "Si", "Si", "Si", "Si", "Si", "Si", "Si", "Si", "Si", "Si", "Si", "Si", "Si", "Si", "Si", "Si", "Si", "Si", "Si", "Si", "Si", "Si", "Si", "Si", "Si", "Si", "Si", "Si", "Si", "Si", "Si", "Si", "Si", "Si", "Si", "Ni", "Si", "Si", "Si", "Zr", "Si", "Ni", "Ni", "Si", "Ni", "Ni", "Ni", "Si", "Ni", "Si", "Ni", "Ni", "Si", "Si", "Zr", "Zr", "Zr", "Ni", "Ni", "Ni", "Zr", "Si", "Ni", "Ni", "Ni", "Ni", "Ni", "Ni", "Ni", "Ni", "Ni", "Ni", "Ni", "Ni", "Zr", "Zr", "Zr", "Zr", "Ni", "Ni", "Ni", "Ni", "Ni", "Ni", "Ni", "Ni", "Ni", "Ni", "Ni", "Ni", "Zr", "Zr", "Zr", "Zr"], "cartesian_positions_angstrom": [[1.826, 8.19, -15.421], [-2.207, 3.018, -15.407], [-0.315, 6.885, -15.344], [-0.032, 4.32, -15.285], [-4.216, 8.784, -15.117], [-3.889, 6.29, -15.05], [-6.1, 4.979, -15.057], [-1.916, 10.118, -15.041], [3.736, 7.151, -14.124], [-4.076, 4.046, -13.981], [-2.137, 7.809, -13.844], [-0.513, 1.975, -13.773], [0.093, 9.2, -13.735], [-1.768, 5.207, -13.733], [1.391, 6.086, -13.681], [1.714, 3.504, -13.55], [-3.762, 9.027, -12.914], [-6.005, 3.839, -12.942], [-4.403, 5.996, -12.83], [1.78, 8.053, -11.891], [-0.378, 7.375, -11.769], [0.244, 3.881, -11.78], [-3.402, 3.762, -11.767], [-2.576, 7.24, -11.64], [-3.931, 10.993, -11.651], [-6.284, 5.736, -11.436], [-1.601, 2.444, -11.236], [-1.584, 5.049, -11.117], [-4.994, 8.125, -10.696], [-5.389, 3.462, -10.736], [-0.102, 9.331, -10.526], [-3.858, 5.676, -10.485], [0.29, 5.813, -10.31], [-0.086, 1.103, -9.916], [-3.777, 10.268, -9.599], [-5.59, 5.683, -9.051], [-2.096, 5.694, -8.968], [-2.102, 1.94, -8.91], [-1.739, 9.677, -8.74], [1.846, 5.813, -8.575], [-1.906, 7.626, -7.571], [-1.956, 3.849, -7.514], [-5.783, 7.574, -7.519], [-5.654, 3.918, -7.436], [1.88, 7.807, -7.406], [-0.052, 7.69, -6.102], [-3.79, 3.86, -6.065], [-3.83, 7.681, -6.167], [-7.658, 3.871, -6.135], [-0.021, 3.824, -6.154], [0.0, 9.616, -4.76], [-3.846, 5.77, -4.76], [-3.846, 9.616, -4.76], [0.0, 1.923, -4.76], [0.0, 5.77, -4.76], [1.923, 5.77, -3.4], [-1.923, 1.923, -3.4], [-1.923, 5.77, -3.4], [-1.923, 9.616, -3.4], [-5.77, 5.77, -3.4], [1.923, 7.693, -2.04], [-1.923, 3.846, -2.04], [-1.923, 7.693, -2.04], [-5.77, 3.846, -2.04], [-5.77, 7.693, -2.04], [-3.846, 7.693, -0.68], [-7.693, 3.846, -0.68], [0.0, 3.846, -0.68], [0.0, 7.693, -0.68], [-3.846, 3.846, -0.68], [-3.846, 9.616, 0.68], [0.0, 1.923, 0.68], [0.0, 5.77, 0.68], [0.0, 9.616, 0.68], [-3.846, 5.77, 0.68], [-1.923, 5.77, 2.04], [-1.923, 9.616, 2.04], [-5.77, 5.77, 2.04], [1.923, 5.77, 2.04], [-1.923, 1.923, 2.04], [-1.923, 7.693, 3.4], [-5.77, 3.846, 3.4], [-5.77, 7.693, 3.4], [1.923, 7.693, 3.4], [-1.923, 3.846, 3.4], [0.0, 3.846, 4.76], [0.0, 7.693, 4.76], [-3.846, 3.846, 4.76], [-3.846, 7.693, 4.76], [-3.846, 11.539, 4.76], [0.03, 5.73, 6.061], [0.028, 9.61, 6.134], [-3.846, 5.797, 6.028], [-3.857, 9.576, 6.204], [-0.001, 1.963, 6.205], [-2.035, 5.545, 7.422], [-1.867, 9.662, 7.532], [-5.6, 6.333, 7.493], [2.009, 5.06, 7.625], [-1.976, 1.75, 7.629], [0.023, 5.917, 8.25], [-6.593, 4.261, 8.601], [-1.618, 7.55, 8.583], [-3.129, 4.214, 9.026], [-0.085, 3.216, 9.092], [0.725, 7.727, 9.34], [-0.93, 0.512, 9.349], [-5.208, 2.925, 9.705], [-4.738, 7.716, 9.815], [-4.979, 5.509, 9.631], [-2.661, 2.192, 9.775], [1.904, 5.824, 9.867], [-3.677, 10.385, 10.407], [-2.562, 8.313, 10.442], [-3.004, 6.158, 10.821], [-1.748, 4.182, 10.86], [1.06, 3.814, 11.271], [-0.454, 8.996, 11.186], [-4.15, 3.932, 11.484], [-0.4, 6.189, 11.44], [-6.81, 5.004, 11.947], [1.891, 7.835, 11.994], [-2.25, 10.042, 12.183], [-4.581, 6.041, 12.344], [-2.659, 2.584, 12.426], [-4.56, 8.678, 12.472], [-0.616, 3.677, 12.811], [-2.432, 7.446, 12.937], [-2.457, 5.016, 13.146], [-0.401, 8.759, 13.46], [-4.724, 3.78, 13.65], [1.385, 3.18, 13.82], [1.048, 5.66, 13.697], [3.451, 7.003, 13.81], [-0.747, 1.706, 13.875], [-0.463, 4.079, 15.069], [1.491, 7.835, 14.936], [-6.554, 4.76, 15.018], [-4.756, 8.635, 15.064], [-4.185, 6.041, 14.989], [-2.333, 9.702, 14.974], [-2.768, 2.824, 15.044], [-0.936, 6.652, 14.983], [1.437, 3.146, 16.27], [3.382, 6.978, 16.236], [-0.757, 1.829, 16.284], [1.097, 5.674, 16.265], [-4.611, 3.748, 16.458], [-2.678, 7.576, 16.6], [-2.43, 5.054, 16.611], [-0.51, 8.872, 16.487], [-4.264, 5.98, 17.828], [-2.361, 9.832, 17.768], [-2.766, 2.801, 17.778], [-0.839, 6.658, 17.82], [-0.439, 4.042, 17.794], [1.505, 7.899, 17.655], [-6.587, 4.743, 17.698], [-4.69, 8.604, 17.754]]}}, {"contact_face": "(0001)", "contact_strains_percent": [3.3, -0.6], "area_angstrom2": 74.0, "formula": "Ni73Si97Zr25", "electron_barrier_eV": 0.57, "hole_barrier_eV": 0.55, "interface_energy_J_per_m2": 0.26, "rough_electron_barriers_at_the_semiconductors_upper_and_lower_faces_from_the_field_in_its_middle_eV": [0.64, 0.5], "k_mesh": [6, 2, 1], "largest_force_eV_per_angstrom": 0.113, "relaxation_settled": true, "thickest_mixed_layer_angstrom": 3.3, "contact_atoms": 98, "contact_atoms_over_3.6_angstrom_from_the_semiconductors": 56, "structure_from_the_learned_potential": {"lattice_angstrom": [[3.846, 3.846, 0.0], [-11.539, 7.693, 0.0], [2.739, -3.698, 42.839]], "species": ["Zr", "Zr", "Zr", "Ni", "Ni", "Ni", "Ni", "Ni", "Ni", "Ni", "Ni", "Ni", "Si", "Ni", "Si", "Ni", "Zr", "Ni", "Ni", "Zr", "Ni", "Ni", "Zr", "Ni", "Si", "Si", "Ni", "Ni", "Si", "Si", "Si", "Si", "Si", "Ni", "Si", "Si", "Si", "Si", "Si", "Si", "Si", "Si", "Si", "Si", "Si", "Si", "Si", "Si", "Si", "Si", "Si", "Si", "Si", "Si", "Si", "Si", "Si", "Si", "Si", "Si", "Si", "Si", "Si", "Si", "Si", "Si", "Si", "Si", "Si", "Si", "Si", "Si", "Si", "Si", "Si", "Si", "Si", "Si", "Si", "Si", "Si", "Si", "Si", "Si", "Si", "Si", "Si", "Si", "Si", "Si", "Si", "Si", "Si", "Si", "Si", "Si", "Si", "Si", "Si", "Si", "Si", "Si", "Si", "Si", "Si", "Si", "Si", "Si", "Si", "Si", "Si", "Si", "Si", "Si", "Si", "Ni", "Si", "Si", "Ni", "Zr", "Si", "Si", "Ni", "Si", "Ni", "Ni", "Zr", "Zr", "Ni", "Ni", "Ni", "Zr", "Ni", "Si", "Si", "Ni", "Ni", "Ni", "Ni", "Ni", "Zr", "Ni", "Ni", "Ni", "Ni", "Zr", "Zr", "Ni", "Ni", "Ni", "Ni", "Ni", "Ni", "Ni", "Ni", "Ni", "Zr", "Zr", "Zr", "Ni", "Ni", "Ni", "Ni", "Ni", "Ni", "Ni", "Ni", "Ni", "Zr", "Zr", "Zr", "Ni", "Ni", "Ni", "Ni", "Ni", "Ni", "Ni", "Ni", "Ni", "Zr", "Zr", "Zr", "Ni", "Ni", "Ni", "Ni", "Ni", "Ni", "Ni", "Ni", "Ni", "Zr", "Zr", "Zr"], "cartesian_positions_angstrom": [[-1.183, 2.894, -16.258], [-2.452, 7.919, -16.195], [-7.589, 9.218, -16.103], [-9.499, 7.318, -16.205], [3.27, 4.13, -16.186], [0.804, 4.71, -16.158], [-5.037, 8.543, -16.134], [-3.727, 3.602, -16.121], [1.411, 2.307, -16.123], [-2.014, 5.338, -16.103], [-4.425, 6.024, -16.093], [-7.155, 6.581, -16.068], [-5.336, 9.896, -14.383], [-1.639, 1.469, -14.233], [2.583, 3.125, -14.213], [-4.749, 4.675, -14.091], [-0.415, 5.856, -14.052], [-3.03, 6.291, -14.045], [0.309, 3.404, -13.949], [-10.352, 8.459, -13.92], [-3.526, 8.662, -13.9], [-2.415, 3.939, -13.912], [-5.963, 7.152, -13.816], [-7.419, 9.682, -13.013], [-2.054, 7.604, -12.506], [-1.276, 2.673, -12.467], [-8.844, 6.001, -12.2], [2.837, 4.157, -12.093], [-3.59, 3.958, -11.837], [-7.884, 7.923, -11.664], [-4.164, 7.766, -11.631], [0.654, 3.858, -11.626], [-10.464, 7.459, -11.37], [-9.563, 9.573, -11.11], [-0.214, 1.809, -10.453], [0.054, 5.816, -10.369], [-3.858, 5.796, -10.328], [-7.769, 5.848, -10.163], [-7.549, 9.632, -10.025], [-1.899, 5.795, -8.985], [-5.76, 5.756, -8.924], [-1.947, 1.954, -8.869], [1.902, 1.944, -8.822], [-5.693, 9.576, -8.646], [-1.917, 7.679, -7.551], [-1.916, 3.898, -7.544], [1.89, 3.879, -7.495], [-9.628, 7.725, -7.437], [-5.74, 7.606, -7.431], [3.818, 3.853, -6.116], [-3.805, 7.674, -6.117], [-7.685, 7.69, -6.104], [-0.022, 3.859, -6.13], [-3.844, 3.854, -6.159], [0.0, 1.923, -4.76], [-7.693, 5.77, -4.76], [-7.693, 9.616, -4.76], [0.0, 5.77, -4.76], [-3.846, 5.77, -4.76], [-5.77, 9.616, -3.4], [-1.923, 5.77, -3.4], [-5.77, 5.77, -3.4], [1.923, 1.923, -3.4], [-1.923, 1.923, -3.4], [-9.616, 7.693, -2.04], [-1.923, 7.693, -2.04], [-5.77, 7.693, -2.04], [1.923, 3.846, -2.04], [-1.923, 3.846, -2.04], [-3.846, 7.693, -0.68], [0.0, 3.846, -0.68], [-3.846, 3.846, -0.68], [-7.693, 7.693, -0.68], [3.846, 3.846, -0.68], [-7.693, 5.77, 0.68], [0.0, 5.77, 0.68], [-3.846, 5.77, 0.68], [-7.693, 9.616, 0.68], [0.0, 1.923, 0.68], [-1.923, 5.77, 2.04], [1.923, 1.923, 2.04], [-1.923, 1.923, 2.04], [-5.77, 5.77, 2.04], [-5.77, 9.616, 2.04], [-1.923, 7.693, 3.4], [1.923, 3.846, 3.4], [-1.923, 3.846, 3.4], [-5.77, 7.693, 3.4], [-9.616, 7.693, 3.4], [0.0, 3.846, 4.76], [-7.693, 7.693, 4.76], [3.846, 3.846, 4.76], [-3.846, 3.846, 4.76], [-3.846, 7.693, 4.76], [0.038, 5.78, 6.112], [-7.71, 9.627, 6.133], [0.013, 1.909, 6.133], [-3.871, 5.756, 6.108], [-7.706, 5.774, 6.146], [-1.92, 5.745, 7.394], [-5.798, 9.681, 7.505], [-1.897, 1.9, 7.51], [-5.772, 5.74, 7.515], [-9.621, 9.612, 7.528], [-5.81, 7.718, 8.793], [-1.775, 3.881, 8.796], [-1.971, 7.594, 8.818], [1.858, 3.832, 8.904], [-9.628, 7.728, 8.967], [-3.73, 3.738, 10.025], [-3.976, 7.867, 10.226], [-0.088, 0.132, 10.26], [-7.638, 7.597, 10.269], [0.012, 4.072, 10.409], [-4.626, 5.686, 11.162], [-6.962, 5.702, 11.482], [-0.816, 2.13, 11.56], [-7.52, 9.68, 11.572], [0.663, 5.894, 11.589], [-1.957, 6.729, 11.688], [-5.213, 8.915, 12.239], [-3.019, 4.128, 12.369], [3.07, 3.93, 12.544], [-7.904, 7.382, 12.813], [-9.075, 9.28, 13.261], [-1.732, 2.455, 13.672], [0.416, 4.224, 13.678], [-4.864, 5.737, 13.914], [-7.607, 5.459, 13.973], [-4.175, 2.994, 13.937], [-6.16, 7.905, 14.111], [-6.441, 10.514, 14.084], [-2.119, 5.048, 14.096], [0.269, 1.462, 14.054], [-2.563, 7.301, 14.288], [-0.244, 2.736, 15.948], [-8.434, 7.227, 16.02], [1.82, 4.759, 15.958], [-0.796, 5.429, 16.061], [-6.094, 6.577, 16.167], [-9.213, 9.807, 15.986], [-3.26, 6.026, 16.163], [-5.28, 4.021, 16.171], [-11.204, 7.966, 16.122], [-6.742, 9.013, 16.209], [-2.732, 3.449, 16.17], [-4.173, 8.474, 16.33], [-1.57, 2.265, 18.18], [-8.111, 8.684, 18.204], [-2.853, 7.378, 18.279], [-0.499, 6.772, 18.235], [0.78, 1.67, 18.163], [-5.747, 8.032, 18.304], [-2.233, 5.03, 18.23], [2.835, 3.722, 18.157], [-7.439, 6.309, 18.273], [-4.87, 5.538, 18.314], [0.287, 4.25, 18.181], [-10.027, 6.817, 18.226], [-6.05, 6.683, 20.381], [-0.872, 5.383, 20.337], [-11.165, 7.973, 20.316], [-5.358, 3.914, 20.368], [-0.233, 2.656, 20.318], [-6.677, 9.073, 20.354], [-3.249, 6.017, 20.366], [1.855, 4.744, 20.313], [-8.428, 7.314, 20.351], [-2.75, 3.415, 20.334], [-9.19, 9.844, 20.332], [-4.062, 8.548, 20.366], [-1.617, 2.265, 22.445], [-8.037, 8.699, 22.456], [-2.884, 7.379, 22.464], [-0.524, 6.756, 22.46], [0.756, 1.651, 22.448], [-5.664, 8.058, 22.46], [-2.272, 5.004, 22.458], [2.85, 3.74, 22.446], [-7.397, 6.326, 22.46], [-4.869, 5.522, 22.466], [0.256, 4.238, 22.46], [-10.007, 6.822, 22.46], [-5.989, 6.684, 24.606], [-0.933, 5.377, 24.583], [-11.177, 7.984, 24.553], [-5.368, 3.924, 24.6], [-0.266, 2.641, 24.58], [-6.638, 9.058, 24.563], [-3.287, 6.003, 24.597], [1.857, 4.747, 24.578], [-8.353, 7.328, 24.563], [-2.805, 3.392, 24.553], [-9.188, 9.842, 24.574], [-4.031, 8.569, 24.507]]}, "structure_relaxed_in_r2scan": {"lattice_angstrom": [[3.846, 3.846, 0.0], [-11.539, 7.693, 0.0], [2.755, -3.681, 42.837]], "species": ["Zr", "Zr", "Zr", "Ni", "Ni", "Ni", "Ni", "Ni", "Ni", "Ni", "Ni", "Ni", "Si", "Ni", "Si", "Ni", "Zr", "Ni", "Ni", "Zr", "Ni", "Ni", "Zr", "Ni", "Si", "Si", "Ni", "Ni", "Si", "Si", "Si", "Si", "Si", "Ni", "Si", "Si", "Si", "Si", "Si", "Si", "Si", "Si", "Si", "Si", "Si", "Si", "Si", "Si", "Si", "Si", "Si", "Si", "Si", "Si", "Si", "Si", "Si", "Si", "Si", "Si", "Si", "Si", "Si", "Si", "Si", "Si", "Si", "Si", "Si", "Si", "Si", "Si", "Si", "Si", "Si", "Si", "Si", "Si", "Si", "Si", "Si", "Si", "Si", "Si", "Si", "Si", "Si", "Si", "Si", "Si", "Si", "Si", "Si", "Si", "Si", "Si", "Si", "Si", "Si", "Si", "Si", "Si", "Si", "Si", "Si", "Si", "Si", "Si", "Si", "Si", "Si", "Si", "Si", "Si", "Si", "Ni", "Si", "Si", "Ni", "Zr", "Si", "Si", "Ni", "Si", "Ni", "Ni", "Zr", "Zr", "Ni", "Ni", "Ni", "Zr", "Ni", "Si", "Si", "Ni", "Ni", "Ni", "Ni", "Ni", "Zr", "Ni", "Ni", "Ni", "Ni", "Zr", "Zr", "Ni", "Ni", "Ni", "Ni", "Ni", "Ni", "Ni", "Ni", "Ni", "Zr", "Zr", "Zr", "Ni", "Ni", "Ni", "Ni", "Ni", "Ni", "Ni", "Ni", "Ni", "Zr", "Zr", "Zr", "Ni", "Ni", "Ni", "Ni", "Ni", "Ni", "Ni", "Ni", "Ni", "Zr", "Zr", "Zr", "Ni", "Ni", "Ni", "Ni", "Ni", "Ni", "Ni", "Ni", "Ni", "Zr", "Zr", "Zr"], "cartesian_positions_angstrom": [[-1.195, 2.886, -16.266], [-2.453, 7.902, -16.172], [-7.584, 9.214, -16.073], [-9.52, 7.358, -16.201], [3.264, 4.152, -16.187], [0.77, 4.726, -16.163], [-5.033, 8.51, -16.125], [-3.734, 3.553, -16.116], [1.402, 2.317, -16.128], [-1.988, 5.334, -16.098], [-4.409, 5.985, -16.087], [-7.162, 6.568, -16.057], [-5.27, 9.942, -14.407], [-1.693, 1.478, -14.216], [2.586, 3.151, -14.233], [-4.746, 4.666, -14.06], [-0.433, 5.849, -13.989], [-3.02, 6.302, -14.032], [0.29, 3.402, -13.985], [-10.304, 8.478, -13.84], [-3.491, 8.692, -13.866], [-2.407, 3.951, -13.904], [-5.965, 7.179, -13.815], [-7.379, 9.698, -13.092], [-2.053, 7.596, -12.443], [-1.275, 2.678, -12.45], [-8.818, 6.059, -12.205], [2.853, 4.178, -12.102], [-3.574, 3.999, -11.858], [-7.887, 7.983, -11.665], [-4.201, 7.779, -11.647], [0.681, 3.839, -11.66], [-10.501, 7.415, -11.323], [-9.585, 9.559, -11.07], [-0.216, 1.806, -10.448], [0.055, 5.82, -10.413], [-3.866, 5.819, -10.327], [-7.781, 5.867, -10.166], [-7.561, 9.589, -9.942], [-1.896, 5.803, -9.003], [-5.77, 5.752, -8.929], [-1.959, 1.952, -8.88], [1.908, 1.929, -8.783], [-5.675, 9.567, -8.614], [-1.916, 7.677, -7.554], [-1.917, 3.898, -7.557], [1.881, 3.883, -7.493], [-9.634, 7.716, -7.409], [-5.737, 7.589, -7.42], [3.807, 3.851, -6.109], [-3.8, 7.671, -6.115], [-7.683, 7.688, -6.097], [-0.03, 3.859, -6.13], [-3.842, 3.857, -6.162], [0.0, 1.923, -4.76], [-7.693, 5.77, -4.76], [-7.693, 9.616, -4.76], [0.0, 5.77, -4.76], [-3.846, 5.77, -4.76], [-5.77, 9.616, -3.4], [-1.923, 5.77, -3.4], [-5.77, 5.77, -3.4], [1.923, 1.923, -3.4], [-1.923, 1.923, -3.4], [-9.616, 7.693, -2.04], [-1.923, 7.693, -2.04], [-5.77, 7.693, -2.04], [1.923, 3.846, -2.04], [-1.923, 3.846, -2.04], [-3.846, 7.693, -0.68], [0.0, 3.846, -0.68], [-3.846, 3.846, -0.68], [-7.693, 7.693, -0.68], [3.846, 3.846, -0.68], [-7.693, 5.77, 0.68], [0.0, 5.77, 0.68], [-3.846, 5.77, 0.68], [-7.693, 9.616, 0.68], [0.0, 1.923, 0.68], [-1.923, 5.77, 2.04], [1.923, 1.923, 2.04], [-1.923, 1.923, 2.04], [-5.77, 5.77, 2.04], [-5.77, 9.616, 2.04], [-1.923, 7.693, 3.4], [1.923, 3.846, 3.4], [-1.923, 3.846, 3.4], [-5.77, 7.693, 3.4], [-9.616, 7.693, 3.4], [0.0, 3.846, 4.76], [-7.693, 7.693, 4.76], [3.846, 3.846, 4.76], [-3.846, 3.846, 4.76], [-3.846, 7.693, 4.76], [0.043, 5.784, 6.112], [-7.708, 9.626, 6.129], [0.008, 1.91, 6.132], [-3.862, 5.753, 6.099], [-7.698, 5.776, 6.138], [-1.916, 5.74, 7.395], [-5.791, 9.692, 7.494], [-1.898, 1.914, 7.517], [-5.759, 5.742, 7.501], [-9.62, 9.62, 7.516], [-5.789, 7.723, 8.765], [-1.781, 3.89, 8.82], [-1.977, 7.597, 8.807], [1.853, 3.835, 8.896], [-9.625, 7.74, 8.955], [-3.744, 3.743, 10.051], [-3.966, 7.861, 10.219], [-0.087, 0.148, 10.247], [-7.618, 7.605, 10.218], [0.026, 4.072, 10.427], [-4.656, 5.69, 11.185], [-6.986, 5.703, 11.457], [-0.851, 2.11, 11.553], [-7.521, 9.682, 11.548], [0.649, 5.905, 11.618], [-1.978, 6.726, 11.705], [-5.267, 8.86, 12.242], [-3.068, 4.17, 12.362], [3.09, 3.912, 12.536], [-8.018, 7.366, 12.679], [-9.12, 9.284, 13.219], [-1.729, 2.472, 13.682], [0.443, 4.19, 13.635], [-4.886, 5.76, 13.929], [-7.608, 5.463, 13.943], [-4.167, 2.986, 13.968], [-6.352, 7.864, 14.07], [-6.435, 10.493, 14.053], [-2.079, 5.011, 14.109], [0.24, 1.439, 14.076], [-2.545, 7.26, 14.306], [-0.232, 2.733, 15.97], [-8.473, 7.217, 16.05], [1.81, 4.747, 15.983], [-0.792, 5.424, 16.091], [-6.125, 6.581, 16.163], [-9.203, 9.809, 15.915], [-3.268, 6.014, 16.171], [-5.274, 4.031, 16.176], [-11.193, 7.943, 16.117], [-6.739, 9.036, 16.207], [-2.729, 3.445, 16.17], [-4.191, 8.458, 16.288], [-1.565, 2.266, 18.189], [-8.111, 8.688, 18.198], [-2.864, 7.398, 18.282], [-0.49, 6.786, 18.245], [0.794, 1.674, 18.148], [-5.737, 8.03, 18.299], [-2.236, 5.038, 18.237], [2.836, 3.714, 18.148], [-7.447, 6.275, 18.277], [-4.867, 5.544, 18.301], [0.288, 4.26, 18.185], [-10.021, 6.814, 18.242], [-6.038, 6.677, 20.392], [-0.877, 5.397, 20.348], [-11.172, 7.987, 20.309], [-5.353, 3.931, 20.38], [-0.226, 2.671, 20.32], [-6.669, 9.064, 20.354], [-3.256, 6.019, 20.375], [1.853, 4.746, 20.315], [-8.416, 7.312, 20.348], [-2.748, 3.42, 20.343], [-9.187, 9.848, 20.311], [-4.059, 8.547, 20.374], [-1.608, 2.264, 22.454], [-8.032, 8.703, 22.449], [-2.877, 7.378, 22.481], [-0.513, 6.763, 22.476], [0.77, 1.657, 22.441], [-5.656, 8.063, 22.47], [-2.272, 4.995, 22.473], [2.853, 3.737, 22.438], [-7.394, 6.327, 22.465], [-4.86, 5.521, 22.494], [0.258, 4.245, 22.461], [-10.0, 6.827, 22.446], [-5.98, 6.69, 24.618], [-0.92, 5.37, 24.603], [-11.173, 7.992, 24.549], [-5.354, 3.932, 24.615], [-0.251, 2.652, 24.588], [-6.632, 9.074, 24.563], [-3.272, 6.01, 24.62], [1.852, 4.737, 24.584], [-8.359, 7.335, 24.56], [-2.798, 3.385, 24.574], [-9.184, 9.847, 24.565], [-4.026, 8.584, 24.514]]}}, {"contact_face": "(10-10)", "contact_strains_percent": [3.8, -4.9], "area_angstrom2": 88.8, "formula": "Ni67Si108Zr26", "electron_barrier_eV": 0.34, "hole_barrier_eV": 0.78, "interface_energy_J_per_m2": 0.1, "rough_electron_barriers_at_the_semiconductors_upper_and_lower_faces_from_the_field_in_its_middle_eV": [0.47, 0.21], "depth_of_the_deepest_atom_whose_bonding_differs_from_the_bulks_angstrom": 4.1, "k_mesh": [4, 4, 1], "largest_force_eV_per_angstrom": 0.051, "relaxation_settled": true, "thickest_mixed_layer_angstrom": 3.6, "contact_atoms": 93, "contact_atoms_over_3.6_angstrom_from_the_semiconductors": 41, "structure_from_the_learned_potential": {"lattice_angstrom": [[3.846, 7.693, 0.0], [-7.693, 7.693, 0.0], [5.518, 0.436, 37.198]], "species": ["Ni", "Ni", "Ni", "Ni", "Ni", "Ni", "Ni", "Ni", "Ni", "Zr", "Zr", "Ni", "Zr", "Ni", "Zr", "Ni", "Ni", "Zr", "Zr", "Zr", "Ni", "Zr", "Si", "Si", "Si", "Si", "Ni", "Ni", "Ni", "Si", "Si", "Ni", "Ni", "Ni", "Si", "Zr", "Zr", "Si", "Si", "Si", "Si", "Si", "Si", "Si", "Si", "Si", "Si", "Si", "Si", "Si", "Si", "Si", "Si", "Si", "Si", "Si", "Si", "Si", "Si", "Si", "Si", "Si", "Si", "Si", "Si", "Si", "Si", "Si", "Si", "Si", "Si", "Si", "Si", "Si", "Si", "Si", "Si", "Si", "Si", "Si", "Si", "Si", "Si", "Si", "Si", "Si", "Si", "Si", "Si", "Si", "Si", "Si", "Si", "Si", "Si", "Si", "Si", "Si", "Si", "Si", "Si", "Si", "Si", "Si", "Si", "Si", "Si", "Si", "Si", "Si", "Si", "Si", "Si", "Si", "Si", "Si", "Si", "Si", "Si", "Si", "Si", "Si", "Si", "Si", "Si", "Si", "Ni", "Si", "Si", "Si", "Si", "Si", "Ni", "Zr", "Ni", "Ni", "Si", "Zr", "Si", "Zr", "Ni", "Ni", "Ni", "Si", "Ni", "Ni", "Ni", "Zr", "Si", "Si", "Ni", "Si", "Si", "Ni", "Ni", "Zr", "Zr", "Ni", "Ni", "Zr", "Zr", "Ni", "Ni", "Ni", "Ni", "Ni", "Ni", "Ni", "Ni", "Ni", "Ni", "Ni", "Ni", "Ni", "Ni", "Ni", "Ni", "Ni", "Ni", "Ni", "Ni", "Zr", "Zr", "Zr", "Zr", "Zr", "Zr", "Zr", "Zr", "Ni", "Ni", "Ni", "Ni", "Ni", "Ni", "Ni", "Ni", "Ni", "Ni", "Ni", "Ni"], "cartesian_positions_angstrom": [[-2.811, 4.868, -15.916], [-0.61, 3.972, -15.842], [-0.84, 8.681, -15.81], [-3.491, 9.827, -15.836], [-5.307, 5.874, -15.828], [-5.722, 10.61, -15.788], [1.384, 7.794, -15.705], [-3.707, 14.383, -15.71], [-5.547, 8.233, -15.26], [-3.137, 7.432, -15.156], [-1.144, 11.156, -15.024], [1.234, 10.201, -15.085], [-0.199, 1.464, -14.949], [-0.707, 6.314, -14.964], [1.759, 5.319, -14.818], [-3.539, 12.03, -14.715], [-0.19, 3.842, -13.447], [-2.5, 5.048, -13.394], [-5.946, 6.43, -13.338], [-4.831, 9.849, -13.326], [2.011, 7.487, -13.214], [-0.657, 8.533, -13.18], [-2.066, 2.298, -12.932], [0.128, 6.024, -12.623], [-2.582, 11.339, -12.628], [-3.362, 7.582, -12.406], [-4.443, 12.638, -12.229], [0.18, 1.739, -12.181], [-0.415, 11.296, -12.018], [1.164, 3.796, -11.668], [3.59, 7.234, -11.592], [-2.515, 9.42, -11.201], [-1.623, 6.692, -11.136], [1.731, 8.668, -11.055], [-3.821, 5.58, -10.825], [-1.604, 3.768, -10.685], [-5.352, 8.024, -10.562], [-4.224, 10.772, -10.553], [-0.271, 9.539, -10.495], [0.275, 5.686, -10.171], [-3.835, 13.119, -10.018], [-0.039, 1.589, -9.95], [-1.894, 5.856, -8.982], [-5.595, 5.725, -8.974], [-2.028, 9.602, -8.944], [1.684, 9.46, -8.866], [2.011, 5.842, -8.673], [-5.761, 9.789, -8.703], [-1.954, 3.844, -7.614], [-1.888, 11.517, -7.559], [-5.688, 7.686, -7.529], [-1.944, 7.716, -7.517], [1.907, 7.722, -7.351], [1.894, 3.94, -7.33], [3.901, 7.706, -6.133], [-0.077, 3.845, -6.12], [-0.048, 7.69, -6.091], [0.004, 11.537, -6.164], [-3.824, 7.681, -6.111], [-3.798, 11.551, -6.118], [0.0, 1.923, -4.76], [0.0, 5.77, -4.76], [0.0, 9.616, -4.76], [-3.846, 5.77, -4.76], [-3.846, 9.616, -4.76], [-3.846, 13.462, -4.76], [-1.923, 13.462, -3.4], [-5.77, 9.616, -3.4], [1.923, 5.77, -3.4], [1.923, 9.616, -3.4], [-1.923, 5.77, -3.4], [-1.923, 9.616, -3.4], [-5.77, 7.693, -2.04], [-5.77, 11.539, -2.04], [1.923, 7.693, -2.04], [-1.923, 3.846, -2.04], [-1.923, 7.693, -2.04], [-1.923, 11.539, -2.04], [0.0, 11.539, -0.68], [-3.846, 7.693, -0.68], [-3.846, 11.539, -0.68], [3.846, 7.693, -0.68], [0.0, 3.846, -0.68], [0.0, 7.693, -0.68], [-3.846, 5.77, 0.68], [-3.846, 9.616, 0.68], [-3.846, 13.462, 0.68], [0.0, 1.923, 0.68], [0.0, 5.77, 0.68], [0.0, 9.616, 0.68], [1.923, 9.616, 2.04], [-1.923, 5.77, 2.04], [-1.923, 9.616, 2.04], [-1.923, 13.462, 2.04], [-5.77, 9.616, 2.04], [1.923, 5.77, 2.04], [-1.923, 3.846, 3.4], [-1.923, 7.693, 3.4], [-1.923, 11.539, 3.4], [-5.77, 7.693, 3.4], [-5.77, 11.539, 3.4], [1.923, 7.693, 3.4], [3.846, 7.693, 4.76], [0.0, 3.846, 4.76], [0.0, 7.693, 4.76], [0.0, 11.539, 4.76], [-3.846, 7.693, 4.76], [-3.846, 11.539, 4.76], [0.024, 1.924, 6.154], [0.016, 5.76, 6.102], [-0.058, 9.648, 6.162], [-3.865, 5.751, 6.124], [-3.85, 9.601, 6.091], [-3.835, 13.475, 6.125], [-1.911, 5.799, 7.419], [-5.77, 5.737, 7.532], [-1.95, 1.983, 7.472], [-2.013, 9.583, 7.553], [1.928, 5.707, 7.463], [-5.702, 9.535, 7.49], [-2.887, 11.531, 8.674], [1.897, 7.685, 8.722], [-1.866, 3.94, 8.836], [-5.539, 7.627, 8.941], [-2.048, 7.584, 8.933], [2.198, 3.78, 8.834], [-1.588, 12.998, 9.878], [0.015, 0.418, 9.872], [0.046, 7.958, 10.124], [-4.089, 11.623, 10.872], [-0.104, 4.611, 10.236], [-3.3, 4.906, 10.521], [-3.756, 7.28, 10.366], [-1.767, 9.927, 10.534], [1.498, 3.138, 11.026], [-1.468, 6.504, 11.292], [-3.19, 13.891, 11.176], [-1.742, 2.453, 11.363], [-5.203, 8.694, 11.369], [1.796, 6.355, 11.463], [0.322, 0.93, 11.971], [-2.419, 12.027, 12.312], [-0.1, 11.275, 12.311], [-2.806, 8.112, 12.333], [-0.01, 8.714, 12.25], [-0.046, 4.714, 12.474], [-4.033, 10.172, 12.655], [-4.593, 6.147, 12.83], [1.734, 3.715, 13.241], [-2.127, 4.771, 13.124], [-3.376, 14.37, 13.312], [-1.788, 10.007, 13.404], [2.355, 8.116, 13.474], [-0.345, 2.533, 13.743], [1.611, 5.863, 14.316], [-0.799, 6.988, 14.24], [-5.868, 8.798, 14.441], [-3.333, 7.85, 14.544], [-1.269, 11.722, 14.695], [-3.766, 12.389, 14.645], [0.943, 10.317, 14.616], [-3.132, 5.445, 15.143], [-0.743, 4.439, 15.152], [-5.478, 6.358, 15.302], [-3.49, 10.059, 15.382], [1.48, 3.55, 15.419], [1.31, 8.008, 15.515], [-1.293, 9.232, 15.484], [3.541, 7.346, 15.439], [-2.238, 7.272, 16.68], [-0.232, 11.137, 16.815], [2.557, 5.4, 16.747], [0.655, 1.55, 16.746], [0.266, 6.171, 16.638], [-1.579, 2.383, 16.774], [-2.5, 12.005, 16.812], [-4.496, 8.19, 16.717], [2.456, 7.741, 17.602], [0.417, 3.88, 17.482], [-4.293, 5.818, 17.343], [-2.43, 9.622, 17.595], [-0.022, 8.639, 17.641], [-1.931, 4.856, 17.585], [-2.833, 14.479, 17.632], [-4.824, 10.606, 17.602], [1.422, 5.776, 19.071], [-0.454, 1.986, 19.146], [-1.409, 11.634, 19.159], [-3.386, 7.645, 19.16], [-0.983, 6.743, 19.287], [0.955, 10.634, 19.222], [-3.835, 12.521, 19.183], [-5.726, 8.671, 19.287], [1.134, 8.255, 19.877], [-0.793, 4.416, 20.027], [-5.58, 6.334, 20.102], [-3.651, 10.143, 19.98], [3.72, 7.195, 19.954], [1.777, 3.341, 19.96], [-3.004, 5.245, 20.135], [-1.204, 9.133, 19.926]]}, "structure_relaxed_in_r2scan": {"lattice_angstrom": [[3.846, 7.693, 0.0], [-7.693, 7.693, 0.0], [5.518, 0.463, 37.146]], "species": ["Ni", "Ni", "Ni", "Ni", "Ni", "Ni", "Ni", "Ni", "Ni", "Zr", "Zr", "Ni", "Zr", "Ni", "Zr", "Ni", "Ni", "Zr", "Zr", "Zr", "Ni", "Zr", "Si", "Si", "Si", "Si", "Ni", "Ni", "Ni", "Si", "Si", "Ni", "Ni", "Ni", "Si", "Zr", "Zr", "Si", "Si", "Si", "Si", "Si", "Si", "Si", "Si", "Si", "Si", "Si", "Si", "Si", "Si", "Si", "Si", "Si", "Si", "Si", "Si", "Si", "Si", "Si", "Si", "Si", "Si", "Si", "Si", "Si", "Si", "Si", "Si", "Si", "Si", "Si", "Si", "Si", "Si", "Si", "Si", "Si", "Si", "Si", "Si", "Si", "Si", "Si", "Si", "Si", "Si", "Si", "Si", "Si", "Si", "Si", "Si", "Si", "Si", "Si", "Si", "Si", "Si", "Si", "Si", "Si", "Si", "Si", "Si", "Si", "Si", "Si", "Si", "Si", "Si", "Si", "Si", "Si", "Si", "Si", "Si", "Si", "Si", "Si", "Si", "Si", "Si", "Si", "Si", "Si", "Ni", "Si", "Si", "Si", "Si", "Si", "Ni", "Zr", "Ni", "Ni", "Si", "Zr", "Si", "Zr", "Ni", "Ni", "Ni", "Si", "Ni", "Ni", "Ni", "Zr", "Si", "Si", "Ni", "Si", "Si", "Ni", "Ni", "Zr", "Zr", "Ni", "Ni", "Zr", "Zr", "Ni", "Ni", "Ni", "Ni", "Ni", "Ni", "Ni", "Ni", "Ni", "Ni", "Ni", "Ni", "Ni", "Ni", "Ni", "Ni", "Ni", "Ni", "Ni", "Ni", "Zr", "Zr", "Zr", "Zr", "Zr", "Zr", "Zr", "Zr", "Ni", "Ni", "Ni", "Ni", "Ni", "Ni", "Ni", "Ni", "Ni", "Ni", "Ni", "Ni"], "cartesian_positions_angstrom": [[-2.791, 4.841, -15.913], [-0.584, 3.957, -15.843], [-0.816, 8.648, -15.815], [-3.46, 9.802, -15.803], [-5.284, 5.875, -15.798], [-5.694, 10.595, -15.765], [1.41, 7.783, -15.702], [-3.699, 14.377, -15.69], [-5.535, 8.239, -15.215], [-3.13, 7.416, -15.136], [-1.138, 11.141, -15.004], [1.232, 10.178, -15.097], [-0.186, 1.46, -14.898], [-0.717, 6.292, -14.962], [1.759, 5.308, -14.778], [-3.526, 12.031, -14.721], [-0.268, 3.86, -13.448], [-2.562, 5.055, -13.381], [-5.891, 6.462, -13.318], [-4.794, 9.868, -13.281], [2.03, 7.471, -13.16], [-0.741, 8.545, -13.178], [-2.163, 2.285, -12.928], [0.09, 6.068, -12.643], [-2.563, 11.386, -12.606], [-3.387, 7.574, -12.363], [-4.41, 12.729, -12.281], [0.12, 1.806, -12.161], [-0.417, 11.321, -11.964], [1.17, 3.877, -11.753], [3.672, 7.282, -11.595], [-2.531, 9.462, -11.183], [-1.606, 6.712, -11.096], [1.709, 8.659, -11.03], [-3.771, 5.581, -10.762], [-1.552, 3.747, -10.708], [-5.362, 8.091, -10.546], [-4.277, 10.782, -10.596], [-0.288, 9.508, -10.498], [0.308, 5.723, -10.212], [-3.802, 13.098, -10.052], [-0.093, 1.514, -9.929], [-1.853, 5.855, -8.953], [-5.572, 5.716, -8.974], [-2.023, 9.613, -8.932], [1.633, 9.454, -8.851], [2.039, 5.848, -8.697], [-5.845, 9.803, -8.689], [-1.953, 3.845, -7.626], [-1.884, 11.519, -7.545], [-5.705, 7.688, -7.534], [-1.941, 7.729, -7.509], [1.91, 7.72, -7.352], [1.887, 3.96, -7.332], [3.902, 7.702, -6.13], [-0.086, 3.843, -6.121], [-0.046, 7.686, -6.09], [0.01, 11.537, -6.162], [-3.835, 7.679, -6.118], [-3.8, 11.554, -6.12], [0.0, 1.923, -4.76], [0.0, 5.77, -4.76], [0.0, 9.616, -4.76], [-3.846, 5.77, -4.76], [-3.846, 9.616, -4.76], [-3.846, 13.462, -4.76], [-1.923, 13.462, -3.4], [-5.77, 9.616, -3.4], [1.923, 5.77, -3.4], [1.923, 9.616, -3.4], [-1.923, 5.77, -3.4], [-1.923, 9.616, -3.4], [-5.77, 7.693, -2.04], [-5.77, 11.539, -2.04], [1.923, 7.693, -2.04], [-1.923, 3.846, -2.04], [-1.923, 7.693, -2.04], [-1.923, 11.539, -2.04], [0.0, 11.539, -0.68], [-3.846, 7.693, -0.68], [-3.846, 11.539, -0.68], [3.846, 7.693, -0.68], [0.0, 3.846, -0.68], [0.0, 7.693, -0.68], [-3.846, 5.77, 0.68], [-3.846, 9.616, 0.68], [-3.846, 13.462, 0.68], [0.0, 1.923, 0.68], [0.0, 5.77, 0.68], [0.0, 9.616, 0.68], [1.923, 9.616, 2.04], [-1.923, 5.77, 2.04], [-1.923, 9.616, 2.04], [-1.923, 13.462, 2.04], [-5.77, 9.616, 2.04], [1.923, 5.77, 2.04], [-1.923, 3.846, 3.4], [-1.923, 7.693, 3.4], [-1.923, 11.539, 3.4], [-5.77, 7.693, 3.4], [-5.77, 11.539, 3.4], [1.923, 7.693, 3.4], [3.846, 7.693, 4.76], [0.0, 3.846, 4.76], [0.0, 7.693, 4.76], [0.0, 11.539, 4.76], [-3.846, 7.693, 4.76], [-3.846, 11.539, 4.76], [0.01, 1.919, 6.16], [0.004, 5.762, 6.099], [-0.052, 9.654, 6.164], [-3.872, 5.751, 6.124], [-3.859, 9.598, 6.076], [-3.837, 13.476, 6.107], [-1.916, 5.804, 7.428], [-5.788, 5.76, 7.507], [-1.954, 1.979, 7.508], [-2.021, 9.594, 7.528], [1.932, 5.701, 7.443], [-5.708, 9.509, 7.48], [-2.877, 11.54, 8.656], [1.844, 7.656, 8.726], [-1.862, 3.955, 8.878], [-5.583, 7.645, 8.955], [-2.134, 7.626, 8.886], [2.273, 3.772, 8.792], [-1.612, 13.05, 9.824], [-0.038, 0.385, 9.916], [-0.068, 7.753, 10.128], [-4.042, 11.631, 10.852], [-0.135, 4.72, 10.302], [-3.391, 4.849, 10.484], [-3.785, 7.309, 10.369], [-1.795, 9.921, 10.557], [1.523, 3.228, 10.969], [-1.587, 6.355, 11.398], [-3.182, 13.884, 11.186], [-1.686, 2.51, 11.466], [-5.205, 8.752, 11.439], [1.812, 6.315, 11.449], [0.316, 0.974, 11.995], [-2.404, 12.032, 12.326], [-0.094, 11.265, 12.32], [-2.833, 8.124, 12.328], [0.018, 8.7, 12.163], [-0.067, 4.62, 12.558], [-3.982, 10.212, 12.68], [-4.558, 6.136, 12.835], [1.741, 3.638, 13.228], [-2.15, 4.761, 13.187], [-3.342, 14.39, 13.308], [-1.736, 9.984, 13.386], [2.269, 8.102, 13.424], [-0.276, 2.355, 13.993], [1.605, 5.863, 14.264], [-0.803, 6.982, 14.199], [-5.729, 8.786, 14.451], [-3.285, 7.838, 14.568], [-1.254, 11.722, 14.675], [-3.753, 12.416, 14.63], [0.933, 10.3, 14.623], [-3.118, 5.454, 15.184], [-0.736, 4.411, 15.163], [-5.446, 6.348, 15.315], [-3.447, 10.077, 15.373], [1.505, 3.592, 15.42], [1.322, 7.971, 15.508], [-1.286, 9.222, 15.476], [3.574, 7.434, 15.4], [-2.194, 7.288, 16.702], [-0.219, 11.157, 16.811], [2.563, 5.454, 16.708], [0.709, 1.588, 16.735], [0.247, 6.174, 16.637], [-1.532, 2.386, 16.736], [-2.487, 12.02, 16.794], [-4.46, 8.199, 16.732], [2.48, 7.764, 17.592], [0.442, 3.902, 17.5], [-4.278, 5.832, 17.399], [-2.405, 9.643, 17.579], [0.006, 8.667, 17.62], [-1.919, 4.856, 17.575], [-2.816, 14.489, 17.596], [-4.792, 10.643, 17.57], [1.445, 5.807, 19.058], [-0.443, 1.986, 19.138], [-1.4, 11.627, 19.149], [-3.359, 7.686, 19.156], [-0.964, 6.758, 19.24], [0.977, 10.652, 19.195], [-3.816, 12.538, 19.128], [-5.71, 8.692, 19.208], [1.144, 8.278, 19.863], [-0.776, 4.438, 19.998], [-5.546, 6.351, 20.056], [-3.641, 10.172, 19.942], [3.747, 7.194, 19.925], [1.77, 3.353, 19.915], [-3.005, 5.264, 20.114], [-1.192, 9.139, 19.916]]}}, {"contact_face": "(10-10)", "contact_strains_percent": [3.3, -4.4], "area_angstrom2": 88.8, "formula": "Ni66Si108Zr28", "electron_barrier_eV": 0.28, "hole_barrier_eV": 0.84, "interface_energy_J_per_m2": 0.38, "k_mesh": [6, 2, 1], "largest_force_eV_per_angstrom": 0.109, "relaxation_settled": true, "thickest_mixed_layer_angstrom": 3.1, "contact_atoms": 94, "contact_atoms_over_3.6_angstrom_from_the_semiconductors": 53, "structure_from_the_learned_potential": {"lattice_angstrom": [[3.846, 3.846, 0.0], [-11.539, 11.539, 0.0], [2.373, -5.99, 37.837]], "species": ["Ni", "Ni", "Ni", "Ni", "Ni", "Ni", "Ni", "Ni", "Ni", "Ni", "Zr", "Zr", "Zr", "Zr", "Ni", "Ni", "Zr", "Zr", "Ni", "Zr", "Zr", "Ni", "Si", "Si", "Ni", "Ni", "Ni", "Si", "Ni", "Si", "Si", "Si", "Ni", "Ni", "Si", "Ni", "Si", "Si", "Zr", "Zr", "Si", "Si", "Si", "Si", "Si", "Si", "Si", "Si", "Si", "Si", "Si", "Si", "Si", "Si", "Si", "Si", "Si", "Si", "Si", "Si", "Si", "Si", "Si", "Si", "Si", "Si", "Si", "Si", "Si", "Si", "Si", "Si", "Si", "Si", "Si", "Si", "Si", "Si", "Si", "Si", "Si", "Si", "Si", "Si", "Si", "Si", "Si", "Si", "Si", "Si", "Si", "Si", "Si", "Si", "Si", "Si", "Si", "Si", "Si", "Si", "Si", "Si", "Si", "Si", "Si", "Si", "Si", "Si", "Si", "Si", "Si", "Si", "Si", "Si", "Si", "Si", "Si", "Si", "Si", "Si", "Si", "Si", "Si", "Si", "Si", "Si", "Si", "Zr", "Si", "Si", "Si", "Si", "Si", "Zr", "Si", "Ni", "Si", "Si", "Si", "Si", "Si", "Ni", "Ni", "Ni", "Ni", "Ni", "Ni", "Zr", "Si", "Zr", "Zr", "Ni", "Zr", "Ni", "Zr", "Zr", "Ni", "Ni", "Zr", "Zr", "Ni", "Ni", "Ni", "Ni", "Ni", "Ni", "Ni", "Ni", "Ni", "Ni", "Ni", "Ni", "Ni", "Ni", "Ni", "Ni", "Ni", "Ni", "Ni", "Ni", "Ni", "Ni", "Zr", "Zr", "Zr", "Zr", "Zr", "Zr", "Zr", "Zr", "Ni", "Ni", "Ni", "Ni", "Ni", "Ni", "Ni", "Ni", "Ni", "Ni", "Ni", "Ni"], "cartesian_positions_angstrom": [[-6.032, 7.396, -15.957], [1.372, 3.258, -15.9], [-4.358, 9.065, -15.92], [-0.3, 1.575, -15.832], [-1.389, 6.294, -15.8], [-3.232, 4.448, -15.799], [-9.042, 10.137, -15.752], [-7.21, 11.97, -15.729], [-0.87, 3.882, -15.362], [-6.642, 9.627, -15.359], [1.105, 5.76, -15.034], [-7.819, 14.494, -14.916], [-4.651, 11.485, -15.014], [-1.91, 8.913, -14.952], [-3.746, 6.83, -14.932], [-9.573, 12.479, -14.857], [-2.068, 5.123, -13.55], [-7.878, 10.72, -13.449], [-6.228, 13.056, -13.384], [0.507, 2.711, -13.424], [-5.453, 8.29, -13.462], [-0.478, 7.305, -13.375], [-2.787, 7.652, -12.724], [-10.39, 11.537, -12.691], [2.695, 4.488, -12.65], [-3.33, 9.909, -12.543], [-4.517, 5.905, -12.434], [0.539, 5.45, -12.376], [-8.638, 13.35, -12.318], [-4.484, 11.948, -12.274], [-6.87, 12.082, -11.367], [-3.337, 4.125, -11.376], [-5.446, 10.209, -11.086], [-1.064, 4.439, -11.083], [-0.946, 2.278, -10.934], [0.776, 0.921, -10.71], [-7.74, 9.904, -10.56], [-3.786, 8.736, -10.589], [1.56, 3.704, -10.438], [-6.407, 7.517, -10.386], [-3.985, 6.312, -10.286], [-7.508, 14.044, -10.2], [-0.047, 6.139, -10.006], [-2.1, 5.693, -9.003], [-9.467, 9.73, -8.886], [-9.485, 13.234, -8.896], [-5.754, 9.721, -8.917], [-1.978, 9.442, -8.794], [1.865, 5.796, -8.738], [-5.734, 11.61, -7.529], [1.902, 3.74, -7.523], [-5.825, 7.689, -7.533], [-1.937, 3.887, -7.473], [-1.914, 7.555, -7.467], [-9.512, 11.5, -7.382], [-7.7, 7.703, -6.122], [-7.606, 11.545, -6.081], [-3.851, 3.835, -6.103], [-3.869, 7.689, -6.16], [-11.536, 11.532, -6.153], [0.003, 3.856, -6.129], [-7.693, 9.616, -4.76], [-7.693, 13.462, -4.76], [-3.846, 5.77, -4.76], [-3.846, 9.616, -4.76], [0.0, 1.923, -4.76], [0.0, 5.77, -4.76], [-5.77, 5.77, -3.4], [-5.77, 9.616, -3.4], [-1.923, 1.923, -3.4], [-1.923, 5.77, -3.4], [-9.616, 9.616, -3.4], [-9.616, 13.462, -3.4], [-5.77, 7.693, -2.04], [-5.77, 11.539, -2.04], [-1.923, 3.846, -2.04], [-1.923, 7.693, -2.04], [-9.616, 11.539, -2.04], [1.923, 3.846, -2.04], [-3.846, 3.846, -0.68], [-3.846, 7.693, -0.68], [-11.539, 11.539, -0.68], [0.0, 3.846, -0.68], [-7.693, 7.693, -0.68], [-7.693, 11.539, -0.68], [-3.846, 5.77, 0.68], [-3.846, 9.616, 0.68], [0.0, 1.923, 0.68], [0.0, 5.77, 0.68], [-7.693, 9.616, 0.68], [-7.693, 13.462, 0.68], [-1.923, 1.923, 2.04], [-1.923, 5.77, 2.04], [-9.616, 9.616, 2.04], [-9.616, 13.462, 2.04], [-5.77, 5.77, 2.04], [-5.77, 9.616, 2.04], [-1.923, 3.846, 3.4], [-1.923, 7.693, 3.4], [-9.616, 11.539, 3.4], [1.923, 3.846, 3.4], [-5.77, 7.693, 3.4], [-5.77, 11.539, 3.4], [-11.539, 11.539, 4.76], [0.0, 3.846, 4.76], [-7.693, 7.693, 4.76], [-7.693, 11.539, 4.76], [-3.846, 3.846, 4.76], [-3.846, 7.693, 4.76], [-0.015, 1.898, 6.12], [-0.007, 5.768, 6.123], [-7.701, 9.613, 6.134], [-7.699, 13.471, 6.098], [-3.833, 5.765, 6.12], [-3.848, 9.641, 6.131], [-5.749, 5.838, 7.473], [-9.618, 13.39, 7.453], [1.917, 5.694, 7.48], [-5.783, 9.646, 7.496], [-1.916, 5.741, 7.504], [-5.809, 13.415, 7.498], [-1.948, 7.733, 8.768], [1.662, 3.756, 8.809], [-5.67, 7.763, 8.881], [-1.886, 3.754, 8.849], [-9.458, 11.489, 8.835], [-5.759, 11.52, 8.921], [-7.893, 13.762, 9.914], [-0.025, 7.636, 10.059], [-7.613, 7.74, 10.165], [-3.755, 7.806, 10.262], [0.855, 1.312, 10.381], [-0.112, 3.719, 10.507], [2.045, 5.401, 10.886], [-6.926, 11.484, 11.011], [-9.197, 11.297, 11.098], [-3.412, 5.705, 11.295], [-1.005, 5.886, 11.329], [-3.29, 9.824, 11.654], [-8.127, 9.357, 11.776], [-7.558, 15.191, 12.196], [0.206, 7.437, 12.439], [-6.47, 13.255, 12.45], [-5.138, 11.113, 12.318], [-3.254, 7.797, 12.602], [-5.053, 6.012, 12.804], [0.23, 4.78, 12.841], [1.355, 2.362, 13.007], [-1.411, 3.18, 13.037], [-5.701, 8.577, 13.418], [-8.003, 11.345, 13.631], [2.611, 4.808, 13.57], [-2.296, 5.65, 13.767], [-3.432, 10.144, 13.821], [-4.89, 11.956, 14.912], [-7.445, 14.614, 14.968], [-3.91, 7.077, 15.128], [-0.836, 4.064, 15.178], [-1.746, 8.763, 15.081], [0.866, 6.162, 15.104], [-9.466, 12.784, 15.257], [-6.7, 9.896, 15.396], [1.553, 3.624, 15.689], [-0.299, 1.763, 15.748], [-6.255, 7.498, 15.844], [-4.399, 9.368, 15.883], [-8.934, 10.502, 16.035], [-7.232, 12.191, 16.047], [-3.182, 4.75, 16.07], [-1.531, 6.386, 16.089], [-7.617, 8.954, 17.403], [-10.41, 11.934, 17.312], [-1.76, 3.242, 17.316], [-4.697, 6.161, 17.311], [-5.758, 10.807, 17.407], [-8.65, 13.697, 17.312], [0.014, 5.004, 17.327], [-2.984, 7.872, 17.317], [-8.111, 11.354, 18.18], [0.579, 2.707, 17.815], [-2.369, 5.574, 18.203], [-5.288, 8.437, 17.927], [-6.218, 13.312, 18.226], [2.52, 4.61, 18.11], [-0.477, 7.541, 18.213], [-3.303, 10.309, 18.219], [-6.619, 9.819, 19.74], [-9.624, 12.896, 19.721], [-0.81, 4.054, 19.681], [-3.898, 7.078, 19.764], [-4.768, 11.794, 19.832], [-7.624, 14.744, 19.947], [1.042, 6.065, 19.756], [-1.892, 8.916, 20.006], [-7.136, 12.344, 20.508], [1.647, 3.804, 20.64], [-1.38, 6.551, 20.493], [-4.182, 9.511, 20.728], [-9.109, 10.381, 20.505], [-0.524, 1.64, 20.659], [-3.343, 4.588, 20.498], [-6.341, 7.34, 20.703]]}, "structure_relaxed_in_r2scan": {"lattice_angstrom": [[3.846, 3.846, 0.0], [-11.539, 11.539, 0.0], [2.412, -5.973, 37.801]], "species": ["Ni", "Ni", "Ni", "Ni", "Ni", "Ni", "Ni", "Ni", "Ni", "Ni", "Zr", "Zr", "Zr", "Zr", "Ni", "Ni", "Zr", "Zr", "Ni", "Zr", "Zr", "Ni", "Si", "Si", "Ni", "Ni", "Ni", "Si", "Ni", "Si", "Si", "Si", "Ni", "Ni", "Si", "Ni", "Si", "Si", "Zr", "Zr", "Si", "Si", "Si", "Si", "Si", "Si", "Si", "Si", "Si", "Si", "Si", "Si", "Si", "Si", "Si", "Si", "Si", "Si", "Si", "Si", "Si", "Si", "Si", "Si", "Si", "Si", "Si", "Si", "Si", "Si", "Si", "Si", "Si", "Si", "Si", "Si", "Si", "Si", "Si", "Si", "Si", "Si", "Si", "Si", "Si", "Si", "Si", "Si", "Si", "Si", "Si", "Si", "Si", "Si", "Si", "Si", "Si", "Si", "Si", "Si", "Si", "Si", "Si", "Si", "Si", "Si", "Si", "Si", "Si", "Si", "Si", "Si", "Si", "Si", "Si", "Si", "Si", "Si", "Si", "Si", "Si", "Si", "Si", "Si", "Si", "Si", "Si", "Zr", "Si", "Si", "Si", "Si", "Si", "Zr", "Si", "Ni", "Si", "Si", "Si", "Si", "Si", "Ni", "Ni", "Ni", "Ni", "Ni", "Ni", "Zr", "Si", "Zr", "Zr", "Ni", "Zr", "Ni", "Zr", "Zr", "Ni", "Ni", "Zr", "Zr", "Ni", "Ni", "Ni", "Ni", "Ni", "Ni", "Ni", "Ni", "Ni", "Ni", "Ni", "Ni", "Ni", "Ni", "Ni", "Ni", "Ni", "Ni", "Ni", "Ni", "Ni", "Ni", "Zr", "Zr", "Zr", "Zr", "Zr", "Zr", "Zr", "Zr", "Ni", "Ni", "Ni", "Ni", "Ni", "Ni", "Ni", "Ni", "Ni", "Ni", "Ni", "Ni"], "cartesian_positions_angstrom": [[-6.068, 7.393, -15.959], [1.331, 3.251, -15.904], [-4.399, 9.047, -15.94], [-0.339, 1.566, -15.83], [-1.427, 6.296, -15.796], [-3.273, 4.431, -15.792], [-9.084, 10.114, -15.755], [-7.228, 11.959, -15.733], [-0.902, 3.869, -15.35], [-6.663, 9.608, -15.34], [1.073, 5.75, -15.018], [-7.861, 14.477, -14.936], [-4.668, 11.447, -14.985], [-1.965, 8.916, -14.942], [-3.79, 6.815, -14.942], [-9.604, 12.47, -14.896], [-2.079, 5.123, -13.559], [-7.95, 10.705, -13.481], [-6.272, 13.005, -13.404], [0.509, 2.706, -13.396], [-5.454, 8.274, -13.427], [-0.505, 7.326, -13.394], [-2.797, 7.647, -12.685], [-10.455, 11.51, -12.715], [2.664, 4.535, -12.673], [-3.328, 9.893, -12.483], [-4.485, 5.904, -12.457], [0.484, 5.449, -12.369], [-8.652, 13.374, -12.338], [-4.502, 11.955, -12.249], [-6.913, 12.069, -11.412], [-3.32, 4.099, -11.404], [-5.471, 10.223, -11.082], [-1.078, 4.41, -11.059], [-0.852, 2.264, -10.877], [0.852, 0.895, -10.733], [-7.706, 9.885, -10.572], [-3.802, 8.77, -10.512], [1.608, 3.732, -10.461], [-6.445, 7.501, -10.352], [-3.964, 6.366, -10.333], [-7.465, 14.044, -10.199], [-0.025, 6.127, -10.03], [-2.092, 5.692, -9.038], [-9.429, 9.732, -8.874], [-9.477, 13.235, -8.902], [-5.643, 9.71, -8.886], [-1.962, 9.436, -8.786], [1.899, 5.808, -8.738], [-5.719, 11.608, -7.528], [1.915, 3.74, -7.524], [-5.81, 7.692, -7.516], [-1.941, 3.904, -7.474], [-1.913, 7.533, -7.474], [-9.497, 11.509, -7.376], [-7.69, 7.701, -6.118], [-7.594, 11.549, -6.077], [-3.848, 3.834, -6.106], [-3.863, 7.686, -6.152], [-11.53, 11.533, -6.151], [0.008, 3.859, -6.135], [-7.693, 9.616, -4.76], [-7.693, 13.462, -4.76], [-3.846, 5.77, -4.76], [-3.846, 9.616, -4.76], [0.0, 1.923, -4.76], [0.0, 5.77, -4.76], [-5.77, 5.77, -3.4], [-5.77, 9.616, -3.4], [-1.923, 1.923, -3.4], [-1.923, 5.77, -3.4], [-9.616, 9.616, -3.4], [-9.616, 13.462, -3.4], [-5.77, 7.693, -2.04], [-5.77, 11.539, -2.04], [-1.923, 3.846, -2.04], [-1.923, 7.693, -2.04], [-9.616, 11.539, -2.04], [1.923, 3.846, -2.04], [-3.846, 3.846, -0.68], [-3.846, 7.693, -0.68], [-11.539, 11.539, -0.68], [0.0, 3.846, -0.68], [-7.693, 7.693, -0.68], [-7.693, 11.539, -0.68], [-3.846, 5.77, 0.68], [-3.846, 9.616, 0.68], [0.0, 1.923, 0.68], [0.0, 5.77, 0.68], [-7.693, 9.616, 0.68], [-7.693, 13.462, 0.68], [-1.923, 1.923, 2.04], [-1.923, 5.77, 2.04], [-9.616, 9.616, 2.04], [-9.616, 13.462, 2.04], [-5.77, 5.77, 2.04], [-5.77, 9.616, 2.04], [-1.923, 3.846, 3.4], [-1.923, 7.693, 3.4], [-9.616, 11.539, 3.4], [1.923, 3.846, 3.4], [-5.77, 7.693, 3.4], [-5.77, 11.539, 3.4], [-11.539, 11.539, 4.76], [0.0, 3.846, 4.76], [-7.693, 7.693, 4.76], [-7.693, 11.539, 4.76], [-3.846, 3.846, 4.76], [-3.846, 7.693, 4.76], [-0.026, 1.893, 6.138], [0.002, 5.776, 6.139], [-7.698, 9.606, 6.13], [-7.694, 13.469, 6.102], [-3.835, 5.762, 6.12], [-3.847, 9.642, 6.124], [-5.752, 5.848, 7.47], [-9.614, 13.377, 7.456], [1.915, 5.694, 7.535], [-5.776, 9.648, 7.489], [-1.919, 5.76, 7.508], [-5.795, 13.416, 7.501], [-1.96, 7.755, 8.776], [1.589, 3.713, 8.829], [-5.666, 7.77, 8.872], [-1.879, 3.796, 8.882], [-9.389, 11.473, 8.851], [-5.75, 11.501, 8.934], [-7.901, 13.782, 9.882], [-0.038, 7.643, 10.068], [-7.596, 7.74, 10.164], [-3.774, 7.828, 10.274], [0.851, 1.282, 10.331], [-0.124, 3.725, 10.58], [2.071, 5.396, 10.855], [-6.94, 11.469, 11.006], [-9.21, 11.316, 11.114], [-3.436, 5.721, 11.289], [-1.02, 5.889, 11.307], [-3.263, 9.84, 11.654], [-8.118, 9.343, 11.803], [-7.572, 15.166, 12.183], [0.213, 7.428, 12.424], [-6.486, 13.235, 12.428], [-5.142, 11.108, 12.324], [-3.289, 7.816, 12.629], [-5.062, 6.059, 12.809], [0.227, 4.765, 12.819], [1.382, 2.355, 12.97], [-1.394, 3.178, 13.021], [-5.716, 8.596, 13.462], [-8.009, 11.34, 13.62], [2.627, 4.819, 13.547], [-2.286, 5.649, 13.731], [-3.443, 10.151, 13.834], [-4.916, 11.992, 14.875], [-7.455, 14.616, 14.956], [-3.899, 7.064, 15.127], [-0.85, 4.089, 15.186], [-1.741, 8.77, 15.066], [0.872, 6.161, 15.066], [-9.476, 12.794, 15.253], [-6.707, 9.915, 15.406], [1.534, 3.617, 15.7], [-0.294, 1.788, 15.754], [-6.255, 7.51, 15.847], [-4.412, 9.36, 15.891], [-8.94, 10.523, 16.028], [-7.246, 12.203, 16.04], [-3.183, 4.754, 16.052], [-1.538, 6.392, 16.07], [-7.617, 8.965, 17.397], [-10.418, 11.932, 17.322], [-1.773, 3.252, 17.309], [-4.698, 6.154, 17.312], [-5.763, 10.817, 17.403], [-8.653, 13.705, 17.319], [0.01, 5.018, 17.316], [-2.972, 7.882, 17.32], [-8.114, 11.364, 18.172], [0.568, 2.719, 17.836], [-2.37, 5.581, 18.18], [-5.287, 8.437, 17.951], [-6.209, 13.31, 18.195], [2.508, 4.624, 18.08], [-0.461, 7.525, 18.18], [-3.323, 10.329, 18.194], [-6.636, 9.848, 19.732], [-9.608, 12.888, 19.711], [-0.829, 4.077, 19.674], [-3.883, 7.063, 19.752], [-4.769, 11.809, 19.798], [-7.626, 14.751, 19.9], [1.034, 6.066, 19.711], [-1.891, 8.92, 19.95], [-7.124, 12.366, 20.483], [1.643, 3.805, 20.602], [-1.371, 6.572, 20.467], [-4.185, 9.514, 20.675], [-9.122, 10.384, 20.477], [-0.522, 1.645, 20.615], [-3.358, 4.579, 20.473], [-6.338, 7.348, 20.652]]}}], "notes_on_the_results": {"notes": ["the chemical potentials given are in the middle of the range that the two crystals allow; the search could add or remove atoms at those, as if from a reservoir, and the interface energy includes what that gained; had the two crystals been their only source, with pure elements left over, the same cells would give about 0.3 J/m², or less if those elements reacted in turn", "in all of its cells the two crystals have mixed, so the interface isn't abrupt: the barrier there is that of the mixed layer found, and not of the contact's own crystal and face, and the interface energy includes the heat of that reaction, as far as this thin cell and short search let it go"]}, "run_times": ["structure search with the learned potential PET-MAD, 5 runs (159 to 202 atoms): 560 to 1,189 s each on 16 vCPUs (AMD EPYC, Intel Xeon).", "r²SCAN relaxation in our DFT code, 4 runs (159 to 202 atoms): 118 to 518 s each on 16 vCPUs (AMD EPYC).", "r²SCAN single point in our DFT code (159 atoms): 1,015 s on 16 vCPUs (AMD EPYC).", "r²SCAN single point in our DFT code, 2 runs (195 to 202 atoms): 285 to 292 s each on 16 vCPUs (AMD EPYC).", "r²SCAN single point in our DFT code (201 atoms): 187 s on 60 vCPUs (AMD EPYC)."]}